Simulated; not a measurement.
{"material": "amorphous SiO₂/largely crystalline HfO₂ with an oxide layer of 75% Ta and 25% Sr", "family": "dipole layers between amorphous silica and largely crystalline hafnia", "design": {"dopant": "Ta", "codopant": "Sr", "share": 25}, "added_cations_1e14_per_cm2": {"Sr": 1.81, "Ta": 5.44}, "method": "Learned potentials made this structure. NEP89 quenched the two films, and PET-MAD relaxed them, and then, with every mass set to 25 u, melted the middle of the stack at 5000 K, held it at 3200 K for 4.5 ps, cooled it to 1400 K in 9 ps and then to 100 K, and relaxed it. r²SCAN at 500 eV (PAW, Γ point, dipole correction) then relaxed it for up to 12 steps, towards 0.12 eV/Å. Atoms tagged 0 stayed where the potentials put them, and those tagged 2 moved as one body. The undoped stacks' and crystalline oxides' values were calculated beforehand in the DFT code, with the same PAW files. A threshold shift is the vacuum step of a blank, which is the same stack with a layer of HfO₂, less this stack's.", "check_against_measurements": "This method missed its check: for six elements, differences between mean shifts were 0.32 V off, where 0.25 was allowed and predicting no change gives 0.44. That supports a large change's direction, and not its size. The other quantities are unchecked. Measured with Sr alone, in other stacks: the most negative of five caps of unknown dose (Kirsch et al., Applied Physics Letters, 2008), whose shifts were 0.25 to 0.6 V in size (Sivasubramani et al., VLSI Symposium 2007).", "limits": "There is no silicon channel, gate metal or fixed charge, and the layer was put at the interface by hand. The potentials have no explicit long-range electrostatics. PET-MAD's energies favour large dipoles more than r²SCAN's do, so it probably exaggerates differences between layers. The slab's free faces can set its gap. The melt's height is fixed by an assumed volume for each oxide, which the added thickness mostly repeats.", "note": "This is one small glass. Its step scatters from glass to glass by 0.6 to 1.2 V, depending on the layer, so only the mean of many is a prediction. A state's shares are as the DFT code divides it among the atoms, and another division would give other shares.", "zero_of_the_shifts": "The blank only adds HfO₂ to HfO₂, which should shift nothing, yet its vacuum step lies 0.26 ± 0.05 V from that of the stack with no layer, for an unknown cause. So the zero of these shifts is unsure by about that much, and those from the blank were mostly more negative than the measured ones.", "threshold_shift_of_all_cells_V": {"mean": -0.465, "standard_error": 0.065, "cells": 127, "mean_from_the_stack_with_no_layer": -0.205}, "r2SCAN": {"vacuum_step_hafnia_less_silica_eV": -2.223, "slab_gap_eV": 3.128, "highest_filled_state_shares": {"O": 0.93, "Si": 0.05, "Hf": 0.0, "Ta": 0.0, "Sr": 0.02}, "lowest_empty_state_shares": {"O": 0.36, "Si": 0.0, "Hf": 0.1, "Ta": 0.53, "Sr": 0.0}, "threshold_shift_V": 0.946, "largest_force_left_eV_per_angstrom": 0.118, "dopants": {"Sr": {"effective_coordination_number": 4.47, "oxygen_bond_angstrom": 2.454, "share_of_its_oxygens_on_Si": 0.5, "share_of_its_oxygens_on_Hf": 0.12}, "Ta": {"effective_coordination_number": 4.65, "oxygen_bond_angstrom": 1.927, "share_of_its_oxygens_on_Si": 0.3, "share_of_its_oxygens_on_Hf": 0.56}}, "Si_O_Si_bridges": 42, "oxygens_on_one_Si": 12, "O_O_bonds": 0}, "structure_from_the_learned_potentials": {"cell_angstrom": [10.5, 10.5, 30.0], "elements": "O O O O O O Si O Si Si Si O O O O O Si Si Si O O O O O O Si Si Si O O O Si O O O O Si O O O O Si O O O O Si Si O O Si Si O O Si O O O O O Si Si Si Si O O O Si O O O Si O O Hf O O Hf Hf Hf O O O Hf O O O O Hf O O O Hf O O Hf O O O O Hf O Hf O O Hf O O O O O O Hf Hf Hf O Hf Hf O O O Hf Hf O Hf O O O Hf O Hf O O O O O O O O Hf Hf O O Hf O O Ta O O Sr O Ta O Ta O O O O O O O O O Sr Ta Ta O O Ta", "tags": "0100011001001011101011011001110111101000011011110111000011000001101010102222111211211221221221212221112212222111221111111222111212112121212222111111111111111111111111111", "positions_angstrom": [[2.609, 7.785, 8.41], [7.154, 4.786, 10.876], [5.663, 5.964, 8.627], [4.306, 8.141, 6.462], [8.296, 1.01, 6.299], [5.583, 7.256, 18.918], [7.034, 4.519, 15.914], [8.242, 5.737, 7.622], [5.286, 4.387, 8.561], [9.665, 4.772, 11.76], [10.488, 8.053, 6.576], [6.395, 3.799, 7.552], [5.978, 2.862, 12.213], [2.153, 3.563, 5.842], [5.073, 3.642, 9.963], [1.171, 9.7, 9.711], [8.765, 0.249, 16.589], [8.825, 5.439, 6.136], [1.274, 8.111, 9.281], [3.838, 4.085, 7.899], [4.835, 1.102, 10.39], [3.051, 5.795, 12.258], [0.274, 1.742, 6.132], [8.438, 3.704, 15.947], [6.517, 6.977, 12.39], [6.728, 1.001, 6.629], [0.624, 3.317, 6.376], [7.451, 0.171, 14.096], [7.645, 7.107, 9.889], [9.573, 0.219, 10.881], [6.477, 1.127, 8.257], [5.752, 0.245, 9.4], [0.666, 5.024, 12.315], [6.997, 10.164, 10.303], [7.841, 2.188, 10.529], [6.797, 8.0, 7.646], [0.725, 3.57, 9.533], [1.538, 8.068, 6.058], [9.853, 0.628, 8.326], [2.889, 5.972, 6.387], [6.051, 10.086, 6.205], [1.849, 5.696, 11.253], [0.876, 1.975, 9.934], [4.785, 4.361, 5.482], [6.061, 0.677, 14.891], [1.918, 4.529, 10.094], [4.72, 2.563, 11.147], [0.172, 0.503, 9.717], [9.567, 6.902, 5.838], [9.891, 4.222, 10.235], [8.027, 0.658, 11.073], [7.478, 6.322, 11.275], [9.976, 4.324, 5.806], [4.895, 9.647, 8.527], [7.15, 6.618, 8.439], [6.222, 2.207, 5.645], [0.848, 8.259, 16.711], [1.297, 7.092, 10.561], [7.487, 4.775, 5.373], [0.604, 3.731, 7.93], [3.409, 4.463, 6.365], [5.507, 8.925, 7.208], [6.265, 3.812, 5.931], [7.39, 3.336, 11.595], [3.551, 7.205, 17.269], [0.049, 7.833, 8.228], [8.738, 3.656, 12.519], [2.859, 7.511, 6.827], [8.965, 6.231, 11.946], [9.984, 9.557, 6.227], [7.664, 0.804, 12.642], [9.77, 0.587, 6.72], [8.916, 3.6, 22.613], [1.924, 8.851, 22.62], [7.167, 10.264, 23.098], [3.667, 1.205, 24.627], [8.827, 4.649, 18.977], [3.663, 0.485, 19.191], [1.995, 3.349, 20.33], [5.418, 2.352, 24.201], [8.681, 0.689, 15.038], [3.226, 4.132, 18.53], [3.672, 8.896, 24.578], [7.095, 0.71, 19.3], [3.56, 2.23, 16.192], [1.92, 6.129, 22.81], [7.17, 6.455, 24.622], [7.113, 5.634, 17.094], [7.168, 5.014, 23.097], [1.919, 3.601, 22.616], [9.019, 2.166, 18.933], [5.422, 3.598, 22.614], [3.668, 10.264, 23.102], [7.337, 7.429, 20.653], [8.918, 8.849, 22.616], [7.152, 5.968, 19.091], [0.17, 6.455, 24.625], [5.417, 0.877, 22.813], [7.169, 1.206, 24.623], [8.953, 6.984, 15.066], [9.785, 3.497, 17.293], [0.149, 4.718, 20.958], [8.918, 2.352, 24.198], [3.67, 3.647, 24.572], [3.608, 4.706, 20.936], [1.921, 7.6, 24.202], [1.919, 0.879, 22.812], [0.168, 1.207, 24.625], [3.671, 6.453, 24.623], [3.68, 2.137, 20.529], [7.216, 4.752, 20.967], [5.548, 4.734, 19.068], [0.169, 10.266, 23.101], [3.669, 5.014, 23.096], [8.944, 8.618, 20.516], [0.311, 10.045, 20.79], [5.306, 3.388, 20.485], [0.084, 5.906, 19.277], [2.191, 9.466, 18.798], [1.826, 1.564, 18.892], [3.588, 9.933, 20.95], [5.42, 7.601, 24.198], [1.919, 2.352, 24.2], [0.168, 8.897, 24.576], [5.543, 8.505, 20.554], [3.791, 7.408, 20.674], [5.321, 1.83, 18.499], [8.919, 0.876, 22.81], [1.99, 8.389, 20.518], [5.417, 8.849, 22.614], [3.906, 6.095, 19.047], [8.914, 10.146, 19.171], [5.42, 6.126, 22.808], [7.218, 9.969, 21.012], [7.166, 8.898, 24.573], [0.168, 2.174, 20.726], [7.169, 3.648, 24.574], [10.12, 0.907, 17.252], [0.166, 3.648, 24.572], [0.169, 5.016, 23.098], [8.92, 7.601, 24.201], [8.92, 6.128, 22.811], [0.104, 7.478, 20.713], [8.833, 3.417, 20.58], [5.827, 7.693, 15.216], [2.901, 4.838, 15.626], [2.788, 8.802, 16.785], [3.383, 2.616, 11.952], [3.997, 10.406, 17.121], [3.883, 6.678, 14.287], [1.918, 6.64, 19.238], [7.196, 7.241, 14.209], [8.721, 9.144, 16.704], [5.356, 1.501, 16.479], [10.285, 5.664, 17.145], [7.042, 2.234, 20.603], [5.504, 9.959, 19.207], [0.814, 3.112, 16.06], [0.881, 3.969, 18.626], [7.31, 0.804, 17.224], [2.92, 8.756, 15.015], [9.039, 7.306, 18.667], [5.969, 3.254, 16.168], [2.141, 3.481, 13.551], [9.677, 7.474, 16.705], [2.46, 3.611, 16.863], [6.757, 5.273, 14.521], [7.601, 9.095, 13.871], [0.052, 0.864, 19.321]]}, "structure_after_r2SCAN": {"cell_angstrom": [10.5, 10.5, 30.0], "elements": "O O O O O O Si O Si Si Si O O O O O Si Si Si O O O O O O Si Si Si O O O Si O O O O Si O O O O Si O O O O Si Si O O Si Si O O Si O O O O O Si Si Si Si O O O Si O O O Si O O Hf O O Hf Hf Hf O O O Hf O O O O Hf O O O Hf O O Hf O O O O Hf O Hf O O Hf O O O O O O Hf Hf Hf O Hf Hf O O O Hf Hf O Hf O O O Hf O Hf O O O O O O O O Hf Hf O O Hf O O Ta O O Sr O Ta O Ta O O O O O O O O O Sr Ta Ta O O Ta", "tags": "0100011001001011101011011001110111101000011011110111000011000001101010102222111211211221221221212221112212222111221111111222111212112121212222111111111111111111111111111", "positions_angstrom": [[2.609, 7.785, 8.41], [7.253, 4.719, 10.856], [5.663, 5.964, 8.627], [4.306, 8.141, 6.462], [8.296, 1.01, 6.299], [6.533, 6.99, 18.803], [7.943, 4.268, 15.816], [8.242, 5.737, 7.622], [5.286, 4.387, 8.561], [9.76, 4.707, 11.748], [10.488, 8.053, 6.576], [6.395, 3.799, 7.552], [6.079, 2.813, 12.2], [2.153, 3.563, 5.842], [5.113, 3.644, 9.971], [1.238, 9.703, 9.662], [9.603, 0.03, 16.422], [8.825, 5.439, 6.136], [1.282, 8.108, 9.27], [3.838, 4.085, 7.899], [4.89, 1.089, 10.409], [3.131, 5.808, 12.219], [0.274, 1.742, 6.132], [9.353, 3.45, 15.804], [6.689, 6.836, 12.504], [6.728, 1.001, 6.629], [0.624, 3.317, 6.376], [8.092, -0.086, 14.016], [7.656, 7.075, 9.907], [9.66, 0.149, 10.835], [6.477, 1.127, 8.257], [5.781, 0.227, 9.398], [0.749, 5.012, 12.295], [7.036, 10.123, 10.284], [7.914, 2.112, 10.504], [6.797, 8.0, 7.646], [0.788, 3.558, 9.515], [1.538, 8.068, 6.058], [9.853, 0.628, 8.326], [2.889, 5.972, 6.387], [6.051, 10.086, 6.205], [1.911, 5.705, 11.226], [0.939, 1.963, 9.904], [4.785, 4.361, 5.482], [6.775, 0.328, 14.939], [1.974, 4.53, 10.073], [4.788, 2.553, 11.151], [0.235, 0.494, 9.674], [9.567, 6.902, 5.838], [9.954, 4.21, 10.216], [8.118, 0.581, 11.027], [7.548, 6.249, 11.267], [9.976, 4.324, 5.806], [4.895, 9.647, 8.527], [7.15, 6.618, 8.439], [6.222, 2.207, 5.645], [1.714, 8.009, 16.6], [1.312, 7.088, 10.552], [7.487, 4.775, 5.373], [0.604, 3.731, 7.93], [3.409, 4.463, 6.365], [5.507, 8.925, 7.208], [6.265, 3.812, 5.931], [7.49, 3.262, 11.566], [4.438, 7.002, 17.213], [0.049, 7.833, 8.228], [8.851, 3.563, 12.471], [2.859, 7.511, 6.827], [9.039, 6.17, 11.963], [9.984, 9.557, 6.227], [7.887, 0.673, 12.625], [9.77, 0.587, 6.72], [9.859, 3.292, 22.501], [2.866, 8.543, 22.508], [8.109, 9.957, 22.986], [4.609, 0.897, 24.515], [9.762, 4.362, 18.868], [4.551, 0.219, 19.124], [2.905, 3.103, 20.199], [6.361, 2.044, 24.089], [9.399, 0.434, 14.861], [4.131, 3.906, 18.422], [4.614, 8.588, 24.466], [8.026, 0.442, 19.212], [4.454, 2.045, 16.174], [2.862, 5.821, 22.698], [8.112, 6.148, 24.51], [8.07, 5.357, 17.013], [8.111, 4.707, 22.985], [2.862, 3.293, 22.504], [9.932, 1.872, 18.865], [6.364, 3.29, 22.502], [4.61, 9.956, 22.99], [8.267, 7.148, 20.566], [9.861, 8.541, 22.504], [8.085, 5.687, 19.007], [1.112, 6.148, 24.513], [6.36, 0.57, 22.701], [8.111, 0.898, 24.511], [9.734, 6.787, 14.948], [10.657, 3.168, 17.184], [1.102, 4.429, 20.823], [9.86, 2.045, 24.086], [4.612, 3.339, 24.46], [4.538, 4.416, 20.831], [2.863, 7.292, 24.09], [2.861, 0.571, 22.7], [1.11, 0.899, 24.513], [4.613, 6.146, 24.511], [4.56, 1.862, 20.44], [8.166, 4.472, 20.86], [6.474, 4.467, 18.98], [1.111, 9.958, 22.989], [4.611, 4.707, 22.984], [9.872, 8.337, 20.389], [1.226, 9.762, 20.699], [6.211, 3.088, 20.358], [1.004, 5.642, 19.124], [3.026, 9.22, 18.721], [2.729, 1.313, 18.746], [4.507, 9.634, 20.846], [6.362, 7.293, 24.086], [2.861, 2.044, 24.088], [1.11, 8.589, 24.464], [6.476, 8.226, 20.431], [4.726, 7.131, 20.553], [6.228, 1.595, 18.487], [9.861, 0.568, 22.698], [2.902, 8.085, 20.418], [6.359, 8.542, 22.502], [4.838, 5.844, 18.92], [9.849, 9.871, 19.05], [6.362, 5.819, 22.696], [8.16, 9.681, 20.897], [8.109, 8.59, 24.461], [1.104, 1.879, 20.614], [8.111, 3.341, 24.462], [10.944, 0.741, 17.073], [1.108, 3.34, 24.46], [1.111, 4.708, 22.986], [9.862, 7.293, 24.089], [9.862, 5.82, 22.698], [1.016, 7.185, 20.601], [9.764, 3.138, 20.475], [6.64, 7.439, 15.257], [3.7, 4.673, 15.508], [3.651, 8.573, 16.696], [3.463, 2.64, 11.969], [4.843, 10.184, 17.08], [4.619, 6.531, 13.952], [2.842, 6.346, 19.156], [7.909, 7.018, 14.136], [9.603, 8.93, 16.577], [6.207, 1.289, 16.464], [11.175, 5.424, 17.008], [7.969, 1.959, 20.515], [6.419, 9.706, 19.113], [1.688, 2.878, 15.94], [1.783, 3.705, 18.46], [8.195, 0.588, 17.146], [3.801, 8.556, 14.932], [9.938, 7.055, 18.554], [6.892, 3.007, 16.112], [2.283, 3.603, 13.572], [10.525, 7.226, 16.568], [3.323, 3.428, 16.748], [7.589, 5.044, 14.458], [8.314, 8.861, 13.69], [0.984, 0.578, 19.207]]}, "run_times": ["melt and quench of 2 cells with the learned potential PET-MAD, 64 runs (169 atoms): 2,132 to 3,980 s each on 4 vCPUs (AMD EPYC, Intel Xeon).", "r²SCAN relaxation, 128 runs (169 atoms): 130 to 752 s each on 16 vCPUs (AMD EPYC, Intel Xeon).", "HSE06 single point, 4 runs (169 atoms): 419 to 652 s each on 16 vCPUs (AMD EPYC)."]}